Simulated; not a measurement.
{"formula": "BeIn2Se4", "space_group": "I-4", "property": "electric field gradients and quadrupole couplings", "method": {"name": "r²SCAN+rVV10", "program": "dft", "known_error": "In our tests on 74 crystals, 83 quadrupole couplings of various elements lay typically 10% from the measured ones, and within 25% four times in five, though small ones can be far off."}, "notes": ["The gradients are for atoms at rest. Vzz is the tensor's principal value of largest size. A coupling is the size of eQVzz/h, for the isotope's tabulated quadrupole moment Q (Stone, IAEA, INDC(NDS)-0833, 2021). A site's number counts its element's sites in the structure's order.", "Spin–orbit coupling is left out, which can move the gradients at and beside In. In our tests it moved some heavy elements' by next to nothing, and Bi's in Bi₂Se₃ by over half.", "The remaining notes are on the crystal's structure and ground state.", "The gap in r²SCAN+rVV10 is typically 20 to 30% too narrow, by our tests."], "structure": {"cell": {"a": 5.555, "c": 11.368}, "sites": [["Be", "2a", 0, 0, 0], ["In", "2b", 0, 0, 0.5], ["In", "2c", 0, 0.5, 0.25], ["Se", "8g", 0.1982, 0.2473, 0.8756]], "relaxed_in": "r²SCAN+rVV10", "starting_structure": "a guess, made by putting other elements into another crystal's structure, and relaxing or resizing it with learned potentials"}, "values": {"sites": {"Be": {"Vzz_1e21_V_per_m2": -0.027, "asymmetry": 0.0, "isotope": "9Be", "quadrupole_coupling_size_MHz": 0.035, "highest_NQR_line_MHz": 0.017}, "In1": {"Vzz_1e21_V_per_m2": 3.75, "asymmetry": 0.0, "Vzz_axis": "along c", "isotope": "115In", "quadrupole_coupling_size_MHz": 70.1, "highest_NQR_line_MHz": 11.7}, "In2": {"Vzz_1e21_V_per_m2": -1.28, "asymmetry": 0.0, "Vzz_axis": "along c", "isotope": "115In", "quadrupole_coupling_size_MHz": 23.9, "highest_NQR_line_MHz": 3.98}, "Se": {"Vzz_1e21_V_per_m2": -20.9, "asymmetry": 0.25}}}, "ground_state": {"method": "r²SCAN+rVV10", "program": "dft", "energy_above_hull_meV_per_atom": 1, "magnetic_order": "none"}, "notes_on_the_results": {"notes": ["By Löwdin's projections, In1's p orbital along the axis of Vzz holds 0.50 electrons, and the two across it 0.53 each on average; In2's p orbital along the axis of Vzz holds 0.53 electrons, and the two across it 0.52 each on average. These counts move charge from anions to cations, so they compare only between sites with like neighbours, and to about 0.03 electron. In our tests an imbalance of under 0.2 electron followed the gradient poorly."]}, "run_times": {"this_property": ["r²SCAN+rVV10 single point with electric field gradients (7 atoms, 245 k-points): 30 s on 4 vCPUs (Intel Xeon).", "r²SCAN+rVV10 single point (7 atoms, 245 k-points): 38 s on 4 vCPUs (Intel Xeon).", "Together these used 4.5 vCPU-minutes."]}}